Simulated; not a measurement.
{"formula": "Hf3SnO8", "space_group": "P2", "property": "Seebeck coefficient against doping and temperature", "of": {"carriers": "electrons"}, "method": {"name": "Boltzmann equation at a constant relaxation time, on HSE06's bands with spin–orbit coupling, as our own script fitted them to its levels and r²SCAN's", "program": "The DFT code and BoltzTraP2 26.3.1"}, "notes": ["BoltzTraP2 interpolated the bands from 256 k-points that symmetry leaves distinct, and misses further points near the edges by about 2 meV.", "Each mass is that of one parabolic band with as many electrons and the same conductivity or Seebeck coefficient.", "The values without an axis are for grains of all orientations side by side. In so low a symmetry the axes are the conductivity's principal ones, which are found anew at each doping and temperature.", "While one sign of carrier conducts, the coefficient depends on how the relaxation time changes with energy, and not on its length. The second set of values has scattering in proportion to the density of states, which in doped crystals missed measurements by more, nearly always falling short, and sometimes had the wrong sign.", "Doping only moves the Fermi level in the static crystal's bands, which is crude at 10²¹ per cm³. Phonon drag and polarons are left out, and whether the crystal can be so doped or so heated isn't calculated.", "The remaining notes are on the crystal's structure and ground state.", "The gap in r²SCAN is typically 20 to 30% too narrow, by our tests."], "caution": "Some of these results are doubtful; see the notes after them.", "structure": {"cell": {"a": 4.882, "b": 5.728, "c": 5.217, "beta": 90.51}, "sites": [["Hf", "1a", 0, 0, 0], ["Hf", "1b", 0, 0.6424, 0.5], ["Hf", "1c", 0.5, 0.4998, 0], ["Sn", "1d", 0.5, 0.1474, 0.5], ["O", "2e", 0.2208, 0.7115, 0.83], ["O", "2e", 0.231, 0.9239, 0.329], ["O", "2e", 0.2729, 0.4225, 0.3251], ["O", "2e", 0.2752, 0.2105, 0.8249]], "relaxed_in": "r²SCAN", "starting_structure": "a calculated one from the Materials Project"}, "values": {"net_doping_per_cm3": [1e+18, 1e+19, 1e+20, 1e+21], "seebeck_coefficient_microvolt_per_K": {"300 K": [-504, -308, -132, -45], "600 K": [-600, -403, -215, -83], "900 K": [-662, -465, -272, -115]}, "seebeck_coefficient_with_scattering_by_density_of_states_microvolt_per_K": {"300 K": [-453, -259, -92, -5], "600 K": [-540, -343, -155, -26], "900 K": [-592, -394, -202, -52]}, "seebeck_coefficient_by_axis_microvolt_per_K": {"best conducting": {"300 K": [-503, -308, -132, -45], "600 K": [-600, -403, -214, -88], "900 K": [-659, -461, -268, -124]}, "second": {"300 K": [-506, -310, -134, -46], "600 K": [-600, -403, -214, -80], "900 K": [-663, -465, -274, -105]}, "third": {"300 K": [-503, -307, -130, -40], "600 K": [-602, -404, -216, -79], "900 K": [-668, -470, -278, -116]}}, "conductivity_over_relaxation_time_1e18_per_ohm_m_s": {"300 K": [0.026, 0.26, 2.5, 20], "600 K": [0.025, 0.24, 2.4, 20], "900 K": [0.022, 0.22, 2.2, 19]}, "conductivity_over_relaxation_time_by_axis_1e18_per_ohm_m_s": {"best conducting": {"300 K": [0.032, 0.32, 3.1, 25], "600 K": [0.03, 0.3, 2.9, 24], "900 K": [0.027, 0.27, 2.7, 23]}, "second": {"300 K": [0.031, 0.31, 3.1, 25], "600 K": [0.029, 0.29, 2.9, 24], "900 K": [0.027, 0.27, 2.6, 22]}, "third": {"300 K": [0.015, 0.15, 1.5, 11], "600 K": [0.014, 0.14, 1.4, 11], "900 K": [0.013, 0.13, 1.3, 10]}}, "fermi_level_above_the_conduction_band_bottom_eV": {"300 K": [-0.09, -0.02, 0.06, 0.27], "600 K": [-0.23, -0.11, 0.02, 0.26], "900 K": [-0.4, -0.22, -0.03, 0.24]}, "conductivity_mass_in_electron_masses": {"300 K": [1.1, 1.1, 1.1, 1.4], "600 K": [1.1, 1.2, 1.2, 1.4], "900 K": [1.3, 1.3, 1.3, 1.5]}, "seebeck_mass_in_electron_masses": {"300 K": [1.1, 1.1, 1.1, 1.5], "600 K": [1.1, 1.1, 1.2, 1.4], "900 K": [1.2, 1.2, 1.3, 1.4]}, "highest_power_factor_over_relaxation_time_1e10_W_per_m_K2_s": {"300 K": 4.5, "600 K": 14, "900 K": 25}, "doping_at_that_power_factor_per_cm3": {"300 K": 1e+20, "600 K": 7e+20, "900 K": 7e+20}, "seebeck_coefficient_at_that_power_factor_microvolt_per_K": {"300 K": -130, "600 K": -98, "900 K": -132}, "with_a_coefficient_of_at_least_100_microvolt_per_K": {"highest_power_factor_over_relaxation_time_1e10_W_per_m_K2_s": {"600 K": 14}, "doping_at_that_power_factor_per_cm3": {"600 K": 6e+20}, "seebeck_coefficient_at_that_power_factor_microvolt_per_K": {"600 K": -102}}, "gap_of_these_bands_eV": 5.51}, "ground_state": {"method": "r²SCAN", "program": "dft", "energy_above_hull_meV_per_atom": 34, "magnetic_order": "none"}, "notes_on_the_results": {"notes": ["The bands are r²SCAN's, corrected by a fit to HSE06's own levels at 44 k-points. Near the edges the fit misses a point that is left out of it by about 4 meV, on average.", "The bands have a gap of 5.51 eV, against a gap of 4.41 eV in r²SCAN with spin–orbit coupling.", "Within 0.3 eV of their bottom, the conduction bands have minima at the zone-boundary point k = (0, 0, 0.5) (one valley) and at Γ (one valley, 0.23 eV higher). Here k is in the reciprocal axes of the conventional cell. Valleys with a barrier of under 15 meV between them count as one.", "The highest power factor is sought among the dopings of 10¹⁷ to 10²¹ per cm³ that give the coefficient the carriers' own sign, and leave the Fermi level within 0.5 eV of the gap. At 600 K its coefficient is under 100 μV/K in size, so the carriers' own conduction of heat would leave a poor thermoelectric."], "on_the_method": {"known_error": "In our only tests with gaps over 1 eV in r²SCAN, on three oxides and TiCoSb, whose gaps reach 2.2 eV, it fell short of all 14 measured coefficients, typically by a third."}}, "run_times": {"this_property": ["r²SCAN+SOC single point with band energies, 5 runs (12 atoms, 72 k-points): from 17 s (bands at 5 k-points) to 44 s (bands at 103 k-points) on 16 vCPUs (AMD EPYC), summing to 2.6 min.", "Gaussian-process model of a hybrid's correction to the bands, 3 runs: 2 to 3 s each on 4 vCPUs (AMD EPYC), summing to 7 s.", "HSE06+SOC single point with band energies, 3 runs (12 atoms, 36 k-points, light settings): from 2.6 min (bands at 9 k-points) to 2.8 min (bands at 12 k-points) on 16 vCPUs (AMD EPYC), summing to 8.1 min.", "BoltzTraP2, band interpolation and Boltzmann transport (12 atoms, 20 bands, 256 irreducible k-points): 11 s on 4 vCPUs (AMD EPYC).", "BoltzTraP2, band interpolation and search for valleys (12 atoms, 20 bands, 256 irreducible k-points): 5 s on 4 vCPUs (AMD EPYC).", "Together these used 2.9 vCPU-hours."]}}